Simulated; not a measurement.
{"formula": "PtO2", "space_group": "P6_3mc", "property": "point defect", "of": {"defect": "Cl on O's site", "site": ["O", "2b", "1/3", "2/3", 0.387]}, "method": {"name": "r²SCAN+rVV10 supercell at one k-point, searched from several starting structures in PBEsol, relaxed in VASP, given its energies by single points in our DFT code, corrected for its size, and set against HSE06's band edges", "program": "VASP 6.6.1 for the supercells' structures, with our DFT code for their energies, our DFT code for the band edges and the permittivity, and pydefect 0.10.1 for the correction", "known_error": "Twenty donors' levels were 0.15 eV from measured ones on average, but the seven deeper than 0.1 eV were 0.4 off and the worst 1.4; formation energies were 0.5 eV off for Schottky and Frenkel pairs, nearly all in halides, and a like calculation of neutral oxygen vacancies was 0.8 eV off. All those tests but the oxygen vacancies' had VASP's energies for the supercells, and not our DFT code's. The cells weren't relaxed again in our DFT code, which would usually change the energies only slightly. A capture's relaxation and emission peak are more sensitive to that."}, "notes": ["Charges from +1 to −3 were calculated, in a supercell of 72 atoms whose images lie 10.3 Å apart. There, at one mean-value k-point, away from Γ, VASP relaxed 17 defect structures with PBEsol, and then, with r²SCAN+rVV10, the best at each charge that the defect held. A relaxation stops, often at its first step in the second functional, once it is predicted to gain under 4 meV more in the first or 8 meV in the second, and that gain is counted. One that runs out of steps may have up to 50 meV left. The size correction (after Kumagai and Oba) uses a static permittivity of 3.7 to 12.9 by axis. Of two sites it is on the one that is lowest at a charge of +1, by 0.00 eV in PBEsol. Its other charges were started only there, and on another site its levels may differ.", "Only the nearest neighbours are listed, so longer bonds may be left out. In such a compound of Pt, HSE06's gap may be too wide as well as too narrow, and the levels' depths err with it. The edges' error also passes into the formation energies of charged states, and of those with a shallow or localised carrier.", "The remaining notes are on the crystal's structure and ground state.", "In our tests on compounds of Rh, Ir, Pd, Pt or Au with oxygen or a halogen, the gap in r²SCAN+rVV10 was typically 30 to 50% narrower than HSE06's, which may itself be too wide."], "caution": "Some of these results are doubtful; see the notes after them.", "structure": {"cell": {"a": 3.118, "c": 8.246}, "sites": [["Pt", "2b", "1/3", "2/3", 0], ["O", "2a", 0, 0, 0.1133], ["O", "2b", "1/3", "2/3", 0.387]], "relaxed_in": "r²SCAN+rVV10", "starting_structure": "a calculated one from the Materials Project"}, "values": {"host_band_gap_eV": 3.04, "stable_charges": [1, 0], "further_charges_may_be_stable": true, "transition_levels": [{"charges": "+1/0", "above_valence_band_eV": 2.06, "below_conduction_band_eV": 0.99}], "formation_energy_with_fermi_level_at_valence_band_top_eV": {"+1": 0.91, "0": 2.96}, "formation_energy_with_fermi_level_in_mid_gap_eV": 2.43, "growth_for_these_energies": {"chemical_potentials_from_elements_at_0_K_eV": {"Cl": -1.2, "O": -0.61}, "in_equilibrium_with": ["Cl₂ gas at 1000 K and 1 bar", "solid Pt₃O₄ from the Materials Project"]}, "unpaired_electrons": {"+1": 0, "0": 1}, "capture_of_a_carrier": {"charge_before": 0, "captures": "hole", "zero_phonon_line_eV": 2.06, "relaxation_energy_eV": 0.49, "mean_phonon_energy_meV": 47, "huang_rhys_factor": null, "classical_barrier_to_nonradiative_capture_eV": null, "emission_peak_if_radiative_eV": 1.57, "emission_width_at_300_K_eV": 0.42}}, "ground_state": {"method": "r²SCAN+rVV10", "program": "our DFT code", "energy_above_hull_meV_per_atom": 73, "magnetic_order": "none"}, "notes_on_the_results": {"notes": ["Aligned by the mean electrostatic potential, HSE06's valence-band top lies 0.93 eV below r²SCAN+rVV10's, and its conduction-band bottom 0.52 eV above r²SCAN+rVV10's, whose gap is 1.60 eV with the supercell's settings. These values leave out spin–orbit coupling, which widens the ground state's gap by 0.02 eV. Unless it is said below, a deep level stays put while those edges move, so its depth changes by that edge's shift.", "The formation energies and levels are from single points in our DFT code with r²SCAN+rVV10, at the same k-point, on the structures that VASP relaxed: the perfect cell's and the defect's at charges of +1, 0, −1 and −3. The elements' energies are our DFT code's too, as the chemical potentials are. The structures, the spins, the orbitals that decide which states count and the relaxation that follows a capture are VASP's. So are r²SCAN's own gap and band edges above. Any other structure's energy is VASP's, plus the two codes' difference at the nearest of those charges.", "It isn't clear whether one of its orbitals shifts with a band edge from r²SCAN to HSE06, which leaves its acceptor level (between 2.65 and 3.04 eV above the valence-band top) unsettled.", "At a charge of +1, it has 3 Pt at 2.29 Å and 3 O at 2.65 Å, where O had 3 Pt at 2.03 Å, and lies 0.4 Å off the site. At a charge of 0, with one unpaired electron and 53% of the atoms' spin on one Pt, it has 3 Pt at 2.27 to 2.45 Å and 3 O at 2.61 to 2.68 Å, where O had 3 Pt at 2.03 Å, and lies 0.4 Å off the site.", "By these energies the crystal can't form from O₂ at 1000 K and 1 bar (−1.10 eV for O), so the growth that needs the least of that gas is taken, whether or not it is the best.", "At a charge of 0 the defect can capture a hole from the valence-band top, which frees 2.06 eV. The atoms then move, by 2.5 amu^½ Å in mass-weighted distance, and give 0.49 eV to phonons, so the emission peaks at 1.57 eV. Of that relaxation, 0.06 eV is the correction for the cell's size, mostly for the ions' polarisation beyond it. The motion and its forces are only those within the cell. By the forces that set off that motion, the phonons' mean energy is 47 meV. That makes the band 0.36 eV wide at half its height in the cold, and 0.42 eV at 300 K. The classical barrier to capture and the Huang–Rhys factor are too sensitive to the small forces that were left on the initial structure to be given. Any error in HSE06's gap passes into these energies. Stiff modes rule the phonons' mean energy, so a Huang–Rhys factor made from it would be a lower bound. In our tests in GaN, this method's emission peaks were 0.15 to 0.9 eV too low.", "At a charge of −1 the extra electrons spread widely from each of the search's usual starting structures that settled in PBEsol, whose conduction band lies too low. So three distorted starting structures were relaxed again at a k-point where that band lies 0.34 eV higher. None gave a settled structure with those electrons localised in the gap. A DX centre isn't ruled out.", "These numbers aren't settled, and are only for information. With the Fermi level at the valence-band top, the formation energy came out at 6.13 eV at a charge of −1.", "With the Fermi level at the valence-band top, the formation energy is 13.85 eV at a charge of −3. By these runs that charge is never stable, and in a larger cell the defect may not keep it.", "The remaining notes are on the crystal's structure and ground state.", "The crystal lies 73 meV per atom above another structure of this formula, a measured one (COD 1530633) in space group Pnnm."]}, "run_times": {"this_property": ["Our DFT code, r²SCAN single point, 2 runs (6 atoms): 5 s (192 k-points) and 7 s (720 k-points) on 4 vCPUs (AMD EPYC).", "Our DFT code, r²SCAN single point with band energies, 3 runs (6 atoms, 192 k-points): from 6 s (bands at 30 k-points) to 8 s (bands at 89 k-points) on 4 vCPUs (AMD EPYC), summing to 20 s.", "Our DFT code, HSE06 single point with band energies (6 atoms, 192 k-points, bands at 5 k-points): 35 s on 16 vCPUs (Intel Xeon).", "Our DFT code, r²SCAN single point with band energies (6 atoms, 324 k-points, bands at 4 k-points): 9 s on 4 vCPUs (Intel Xeon).", "Our DFT code, r²SCAN DFPT Γ-point phonons, permittivity and Born charges with their ground state (6 atoms, 324 k-points, further k-points of its own for the field's response): 71 s on 4 vCPUs (Intel Xeon).", "pydefect, finite-size charge corrections, 22 runs: 2 to 3 s each on 4 vCPUs (AMD EPYC), summing to 51 s.", "Our DFT code, r²SCAN+rVV10 single point, 5 runs (72 atoms, 1 k-point): from 46 s to 2.0 min (spin-polarised) on 4 vCPUs (Intel Xeon), summing to 7.1 min.", "Our DFT code, r²SCAN+rVV10 single point with band energies (6 atoms, 324 k-points, bands at 4 k-points): 9 s on 4 vCPUs (Intel Xeon).", "Its runs, timed or not, include those on the perfect crystal, and any on an element, but not those behind its hull of competing phases."]}}